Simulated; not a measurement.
{"formula": "La2Cu2O5", "space_group": "P-1", "property": "band gap", "method": {"name": "HSE06, without phonons or spin–orbit coupling", "program": "dft", "known_error": "In our tests on nine magnetic oxides of copper, HSE06's gap was always wider than the measured one, by 1.4 eV on average."}, "notes": ["Whether the gap is direct is judged in the zone of the magnetic cell, which is twice as large as the crystal's primitive cell and folds its bands.", "Excitations within a partly filled d shell can absorb light far below this gap.", "The remaining notes are on the crystal's structure and ground state.", "r²SCAN can choose the wrong magnetic order, or give one to a crystal that really has none."], "caution": "The crystal's structure or ground state is in some doubt; see the notes after the results.", "values": {"band_gap_eV": 2.59, "gap_type": "indirect", "least_direct_gap_eV": 2.71, "sizes_of_the_largest_moments_within_atomic_spheres_μB": {"Cu": 0.7, "O": 0.15}}, "structure": {"cell": {"a": 3.752, "b": 7.188, "c": 13.82, "alpha": 76.07, "beta": 83.03, "gamma": 74.9}, "sites": [["La", "2i", 0.2623, 0.3074, 0.2296], ["La", "2i", 0.3744, 0.2742, 0.9633], ["La", "2i", 0.4551, 0.7529, 0.3045], ["Cu", "2i", 0.0386, 0.6309, 0.5576], ["Cu", "2i", 0.0734, 0.986, 0.8613], ["Cu", "2i", 0.232, 0.9732, 0.5784], ["O", "1a", 0, 0, 0], ["O", "2i", 0.0715, 0.3449, 0.576], ["O", "2i", 0.1155, 0.6569, 0.1758], ["O", "2i", 0.1544, 0.9765, 0.7197], ["O", "2i", 0.2206, 0.6251, 0.9169], ["O", "2i", 0.2362, 0.0805, 0.4299], ["O", "2i", 0.3143, 0.5944, 0.6725], ["O", "2i", 0.4266, 0.0155, 0.1383]], "relaxed_in": "r²SCAN", "starting_structure": "a calculated one from the Alexandria database"}, "ground_state": {"method": "r²SCAN", "program": "dft", "energy_above_hull_meV_per_atom": 32, "band_gap_eV": 0.73, "magnetic_order": "antiferromagnetic"}, "notes_on_the_results": {"notes": ["The remaining notes are on the crystal's structure and ground state.", "Another structure of this formula, a measured one (COD 2005541) in space group Pbam, lies 17 meV per atom below the crystal."]}, "run_times": {"this_property": ["HSE06 single point with band energies (54 atoms, 8 k-points, bands at 7 k-points, spin-polarised): 2.1 min on 32 vCPUs (AMD EPYC)."]}}